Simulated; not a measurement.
{"formula": "K3GdF6", "space_group": "P2_1/c", "property": "relaxed structure and ground state", "method": {"name": "optB88-vdW", "program": "VASP 6.6.1", "in_general": "The crystal is relaxed with density functional theory in VASP, a plane-wave PAW code, using optB88-vdW, a nonlocal van der Waals functional, with spin. DFT starts from a learned potential's guess (PET-MAD or PET-OMat) where that lies near the starting structure, and from the starting structure too where the guess goes far. A few collinear magnetic orders are tried wherever a moment survives, and the relaxation keeps the starting symmetry unless such an order lowers it. All this is at 0 K, for perfectly ordered crystals, without zero-point energy, spin–orbit coupling or a Hubbard U. VASP gives the energies, forces and stresses, and our own optimiser moves the atoms and the cell, with the stress corrected for the finite cutoff."}, "caution": "Some of these results are doubtful; see the notes after them.", "values": {"volume_Å3_per_atom": 18.87, "density_g_per_cm3": 3.42, "formation_energy_eV_per_atom": -3.504, "band_gap_eV": 4.55, "least_direct_gap_eV": 5.3, "magnetic_order": "ferromagnetic", "net_spin_moment_μB_per_formula_unit": 7.0, "largest_atomic_spin_moment_μB": 6.79}, "structure": {"cell": {"a": 6.328, "b": 6.624, "c": 10.86, "beta": 124.03}, "sites": [["K", "2a", 0, 0, 0], ["K", "4e", 0.2225, 0.058, 0.7432], ["Gd", "2d", 0.5, 0, 0.5], ["F", "4e", 0.1613, 0.179, 0.4462], ["F", "4e", 0.25, 0.7265, 0.4218], ["F", "4e", 0.3984, 0.0657, 0.2715]], "relaxed_in": "optB88-vdW", "starting_structure": "a calculated one from the Materials Project", "before_relaxation": {"space_group": "P2_1/c", "cell": {"a": 6.321, "b": 6.611, "c": 10.834, "beta": 124}, "sites": [["K", "2a", 0, 0, 0], ["K", "4e", 0.2217, 0.0571, 0.7424], ["Gd", "2d", 0.5, 0, 0.5], ["F", "4e", 0.1635, 0.1791, 0.448], ["F", "4e", 0.2471, 0.7288, 0.4207], ["F", "4e", 0.3966, 0.0674, 0.2717]]}}, "notes_on_the_results": {"notes": ["Relaxed K₃GdF₆: space group P2_1/c, 20 atoms in the primitive cell, 18.87 Å³ per atom, 3.42 g/cm³", "Neighbours: K1 has 6 F (2 at 2.56, 2 at 2.63 and 2 at 2.64 Å) [KF₆ octahedron, angles 82 to 98°]. K2 has 8 F at 2.62 to 3.47 Å [1 more F at 3.93 Å]. Gd has 6 F (2 at 2.22, 2 at 2.23 and 2 at 2.24 Å) [GdF₆ octahedron]. F1 has 1 Gd at 2.22 Å and 4 K (2 at 2.56 to 2.65 and 2 at 3.00 to 3.13 Å). F2 has 1 Gd at 2.24 Å and 4 K (2 at 2.64, 1 at 2.86 and 1 at 3.47 Å). F3 has 1 Gd at 2.23 Å and 3 K (1 at 2.62, 1 at 2.63 and 1 at 2.68 Å). The shortest K–K distance is 3.66 Å and K–Gd 3.74 Å.", "Formation energy: −3.504 eV per atom, from bcc K (space group Im-3m), hcp Gd (space group P6_3/mmc, antiferromagnetic in optB88-vdW, unlike the real metal) and F₂ molecules.", "Magnetism: undecided, since the lowest states are too close to rank with confidence. One has opposed spins and no net moment, and the results here are for another, which is ferromagnetic, with a net moment of 7.00 μB per formula unit (μ₀M = 0.432 T). The moments within atomic spheres, whose radii are about 0.4 of each atom's shortest bond and so grow with it, are Gd 6.79 μB.", "No state is clearly lower than this one, of those found from eight collinear starts. On the structure relaxed from parallel spins, rougher runs with fewer k-points give the states these energies in meV per Gd, by the share of Gd–Gd pairs that are opposed: all at 6.33 Å, all at 6.36 Å and none at 6.62 Å, −4.5; all at 6.33 Å, none at 6.36 Å and none at 6.62 Å, −4.5; all at 6.33 Å, half at 6.36 Å and all at 6.62 Å, −3.6; none at 6.33 Å, half at 6.36 Å and all at 6.62 Å, −0.2; parallel, 0. With each relaxed and with the full k-points, the lowest of them lies 0.1 meV per Gd below this state, which is too little to count. The list leaves out further states, from −0.1 up.", "Band gap (optB88-vdW): 4.55 eV, from the top of the valence bands at Γ in the majority spin to the bottom of the conduction bands at the zone-boundary point k = (0.5, 0, 0) in the other. The least direct gap within one spin is 5.30 eV, at the zone-boundary point k = (0.5, 0, 0). Here k is in the reciprocal axes of the conventional cell."]}, "run_times": {"this_calculation": ["VASP, optB88-vdW single point, 17 runs (spin-polarised): from 79 s (20 atoms, 12 k-points, light settings) to 17 min (40 atoms, 32 k-points) on 32 vCPUs, summing to 93 min.", "The learned potential PET-OMat, finite-difference Hessian to precondition DFT's relaxation (20 atoms): 10 s on 4 vCPUs (AMD EPYC).", "VASP, optB88-vdW relaxation (20 atoms, 18 k-points, spin-polarised, 4 steps): 8.6 min on 32 vCPUs (AMD EPYC).", "VASP, optB88-vdW single point with band energies (20 atoms, 64 k-points, bands at 119 k-points, spin-polarised): 15 min on 32 vCPUs (AMD EPYC).", "Together these used 62 vCPU-hours."]}}